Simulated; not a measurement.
{"formula": "NiBr2", "space_group": "R-3m", "property": "band gap and magnetic moments under pressure", "method": {"name": "r²SCAN+U+rVV10 (U = 2.4 eV on Ni), from cells of slightly less and more volume with the shape and atoms relaxed, at 0 K", "program": "dft", "known_error": "In our tests of r²SCAN on nine mostly stiff crystals without moments, the gap's dE/d ln V was on average 1.0 eV from the measured one and its dE/dP 7 meV per GPa, though a soft crystal's error per GPa can be many times that, and those tests say nothing of a magnet's slopes."}, "notes": ["Its molecules, chains or layers are only weakly bound to one another, so the modulus, and any slope per GPa, is rough.", "The remaining notes are on the crystal's structure and ground state.", "In our tests on five chlorides and bromides, the gap in r²SCAN with a U was up to 1.5 eV too narrow.", "r²SCAN+U+rVV10 can choose the wrong magnetic order, or give one to a crystal that really has none."], "caution": "Some of these results are doubtful; see the notes after them.", "values": {"gap_slope_with_pressure_meV_per_GPa": -29.2, "gap_slope_with_log_volume_eV": 0.68, "least_direct_gap_slope_with_log_volume_eV": 0.11, "log_moment_slope_with_log_volume": 0.05, "hydrostatic_bulk_modulus_GPa": 23.2}, "measured": ["Measured: bulk modulus 26.8 GPa."], "structure": {"cell": {"a": 3.658, "c": 18.377}, "sites": [["Ni", "3a", 0, 0, 0], ["Br", "6c", 0, 0, 0.2554]], "relaxed_in": "r²SCAN+U+rVV10 (U = 2.4 eV on Ni)", "starting_structure": "a measured one from the Crystallography Open Database"}, "ground_state": {"method": "r²SCAN+U+rVV10", "program": "dft", "energy_above_hull_meV_per_atom": 0, "band_gap_eV": 2.5, "magnetic_order": "antiferromagnetic"}, "notes_on_the_results": {"notes": ["With 2% less and more volume (steps of 0.02 in ln V), and the shape and atoms relaxed, in the same magnetic order, the pressure changes by +0.51 and −0.41 GPa, which is a bulk modulus of 23.2 GPa. Each 1% of volume changes a by 0.14% and c by 0.72%.", "The r²SCAN+U+rVV10 gap changes by −13 meV when squeezed and by +14 meV when stretched, so dE/d ln V is 0.68 eV and dE/dP is −29.2 meV per GPa.", "The least direct gap changes by −2 meV when squeezed and by +3 meV when stretched, so its dE/d ln V is 0.11 eV and its dE/dP is −4.9 meV per GPa.", "The integral of the spin density's size, which is 0.69 μB per atom, changes by −0.10% when squeezed and by +0.09% when stretched, so d ln m/d ln V is 0.05.", "A slope of under 1 eV in the volume is within the method's error, so even its sign is unsure."]}, "run_times": {"this_property": ["r²SCAN+U+rVV10 relaxation in a fixed cell, 5 runs (6 atoms, 289 k-points, spin-polarised): from 7 s (1 step) to 11 s (3 steps) on 16 vCPUs (AMD EPYC), summing to 45 s.", "r²SCAN+U+rVV10 single point with band energies, 3 runs (6 atoms, 289 k-points, bands at 23 k-points, spin-polarised): 11 to 18 s each on 4 vCPUs (AMD EPYC), summing to 47 s.", "Together these used 15 vCPU-minutes."]}}